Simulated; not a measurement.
{"formula": "Zr6VZn5", "space_group": "Cmmm", "property": "orbital make-up of the electronic states", "method": {"name": "r²SCAN, with Löwdin's projections of the states", "program": "our DFT code", "known_error": "In our tests on 61 crystals, our DFT code and VASP agreed within 0.05 eV on a centre and 1 point on a share nine times in ten, but another choice of orbitals often changes a share by 10 to 60% of itself, and typically moves a centre by 0.1 eV, or by 0.3 for an early metal's d and 0.7 for a metal's p."}, "notes": ["Our DFT code projects the states on free atoms' orbitals, made orthogonal by Löwdin's method, and our own script averages over energy, so counts and shares are approximate.", "A shell's centre is the mean energy of the middle 80% of its filled states, over all its element's atoms, and its marks are the means around their 10% and 90% points. Its count includes its share of the bonds, so a formally empty shell has one too.", "In our tests against measurement (in arXiv:1505.05245 and arXiv:2007.11150), r²SCAN put the d states of Zn and Cd 1.6 to 3.2 eV too high.", "Energies are from the Fermi level, and states are counted down to −17 eV. A shell may have gaps between its marks, so its centre is a mean and needn't be a level. Weight in a distant band can pull a mark far out, and the centre too.", "Densities of states are of both spins, and are converged to about 5%, except beside narrow peaks and in dips. Those at the Fermi level are averaged over about 0.1 eV, so beside a steep edge they take in its tail.", "The rest of the states lies in shells that aren't named, such as most elements' outer s, or in no orbital, as between the atoms. Most metals' empty p shells aren't projected on, so their neighbours' counts and shares take in part of that weight.", "The remaining notes are on the crystal's structure and ground state.", "r²SCAN can give a metal moments that are too large, or that the real one lacks, and can choose the wrong order."], "caution": "The crystal's structure or ground state is in some doubt; see the notes after the results.", "values": {"filled_shells": {"Zr 4d": {"electrons_per_atom": 3.5, "centre_eV": -1.65, "lower_mark_eV": -4.6, "upper_mark_eV": -0.3}, "V 3d": {"electrons_per_atom": 3.8, "centre_eV": -1.69, "lower_mark_eV": -2.6, "upper_mark_eV": -0.8}, "Zn 3d": {"electrons_per_atom": 9.9, "centre_eV": -7.19, "lower_mark_eV": -7.3, "upper_mark_eV": -7.0}}, "states_at_the_fermi_level_per_eV_per_atom": 0.56, "mean_states_per_eV_per_atom_in_ranges_from_the_fermi_level": {"−1.5 to 0 eV": 0.85, "−0.3 to 0 eV": 0.7, "0 to 0.3 eV": 0.45, "0 to 1.5 eV": 0.73}, "shares_at_the_fermi_level_percent": {"Zr 4d": 64, "V 3d": 11, "Zn 3d": 1, "the rest": 24}, "states_at_the_fermi_level_per_eV_per_atom_of_its_element": {"Zr 4d": 0.72, "V 3d": 0.73, "Zn 3d": 0.01}}, "structure": {"cell": {"a": 4.724, "b": 14.16, "c": 6.655}, "sites": [["Zr", "4k", 0, 0, 0.2522], ["Zr", "8n", 0, 0.3322, 0.2487], ["V", "2b", 0.5, 0, 0], ["Zn", "2c", 0.5, 0, 0.5], ["Zn", "4i", 0, 0.1614, 0], ["Zn", "4j", 0, 0.1671, 0.5]], "relaxed_in": "r²SCAN", "starting_structure": "a calculated one from the Alexandria database"}, "ground_state": {"method": "r²SCAN", "program": "our DFT code", "energy_above_hull_meV_per_atom": 9, "magnetic_order": "antiferromagnetic", "kind_of_order_is_decided_in_this_method": false}, "notes_on_the_results": {"notes": ["Within 1.5 eV of the Fermi level the density of states, per eV and atom and averaged over about 0.1 eV, is highest (1.09) at +1.45 eV. Within 1.5 eV of the Fermi level it is lowest (0.41) at +0.20 eV.", "The remaining notes are on the crystal's structure and ground state.", "The magnetic order is undecided, since the lowest states are too close to rank with confidence."]}, "run_times": {"this_property": ["Our DFT code, r²SCAN single point with density of states (24 atoms, 8×8×8 k-mesh, 15×15×15 k-mesh for the density of states, spin-polarised): 11 min on 16 vCPUs (AMD EPYC)."]}}